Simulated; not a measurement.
{"material": "amorphous Ge₁₀Te₇₇Se₁₃", "nominal_atomic_percent": {"Ge": 10.0, "Se": 13.0, "Te": 77.0}, "how_its_cells_were_made": "A learned potential (a NEP) cooled 6 melts of about 100 atoms (starting temperature 1200 K) at 0.7 K/ps, under 0.3 GPa, and another, PET-MAD, annealed them. VASP, in r²SCAN+rVV10 without spin, then relaxed each glass's atoms and volume at 0 K. The melts were cooled under a load, which was chosen to bring six trial glasses near their measured densities. So fast a quench leaves more disorder than a real glass has, and the composition may really crystallise or unmix.", "cell": "Number 6 of 6. One cell's values scatter about the glass's.", "atoms_in_the_cell": {"Ge": 10, "Se": 13, "Te": 77}, "structure": {"method": "A learned potential's quench, last relaxed in r²SCAN+rVV10 by our DFT code.", "cubic_cell_side_angstrom": 15.287, "positions_angstrom": {"Ge": [[6.66, 11.6, 14.85], [9.15, 13.44, 1.34], [1.68, 12.67, 9.74], [7.18, 12.15, 11.29], [13.69, 10.34, 3.0], [14.54, 2.73, 6.22], [13.05, 1.76, 8.85], [0.77, 3.82, 1.7], [0.38, 2.54, 14.08], [3.86, 12.74, 12.76]], "Se": [[0.43, 4.6, 5.35], [4.26, 11.62, 14.86], [7.43, 10.43, 12.96], [7.51, 13.84, 14.88], [5.76, 13.93, 11.96], [0.09, 1.72, 8.21], [14.79, 11.65, 9.8], [14.55, 4.38, 15.13], [14.44, 0.53, 14.28], [7.98, 5.99, 9.15], [2.24, 2.42, 0.34], [14.86, 1.0, 4.6], [9.39, 2.29, 9.14]], "Te": [[12.79, 10.95, 6.94], [1.56, 3.3, 11.87], [10.34, 7.0, 3.13], [2.27, 13.57, 7.33], [3.07, 2.67, 4.74], [8.45, 6.48, 13.18], [14.7, 4.78, 10.84], [10.61, 7.84, 14.23], [4.63, 12.09, 3.6], [12.65, 12.51, 0.13], [0.65, 7.67, 1.32], [1.61, 15.04, 10.79], [0.09, 7.71, 7.4], [9.32, 13.53, 10.68], [4.4, 15.01, 8.3], [6.31, 10.53, 9.37], [5.08, 5.06, 15.28], [8.08, 1.45, 11.17], [13.45, 9.67, 0.5], [4.72, 5.89, 12.55], [9.97, 13.14, 5.18], [6.05, 5.43, 3.74], [14.07, 2.2, 2.49], [2.1, 15.12, 1.87], [10.61, 11.11, 10.34], [5.25, 11.46, 6.29], [10.89, 3.35, 14.6], [9.86, 0.98, 13.65], [12.18, 3.45, 7.03], [7.37, 2.79, 5.27], [11.12, 15.08, 0.84], [1.03, 7.7, 10.56], [8.96, 10.17, 8.26], [5.47, 2.91, 10.25], [6.82, 3.01, 14.41], [13.4, 8.6, 11.13], [2.43, 5.86, 2.44], [5.28, 0.94, 4.57], [11.89, 9.19, 4.65], [8.77, 7.83, 10.73], [4.82, 7.85, 2.9], [12.66, 6.54, 12.89], [3.16, 4.15, 9.0], [9.42, 6.73, 5.78], [8.88, 4.19, 0.99], [6.63, 7.49, 0.65], [13.82, 6.33, 4.95], [14.06, 13.23, 5.86], [5.45, 7.73, 7.2], [12.17, 14.62, 9.07], [7.84, 13.66, 3.61], [1.86, 14.31, 13.42], [10.83, 0.49, 5.82], [12.81, 7.73, 8.52], [7.58, 8.8, 5.55], [0.84, 9.44, 3.52], [12.63, 2.9, 11.17], [13.87, 12.28, 12.14], [3.67, 6.78, 9.69], [10.15, 11.07, 0.98], [5.96, 1.68, 1.84], [7.37, 10.3, 1.69], [6.63, 13.73, 7.05], [4.48, 4.75, 5.98], [12.2, 4.87, 3.01], [13.22, 15.0, 11.83], [0.27, 10.51, 6.65], [4.7, 14.72, 0.86], [2.01, 12.84, 3.61], [4.56, 1.92, 12.68], [10.13, 4.6, 9.86], [3.3, 10.94, 10.93], [3.96, 8.37, 13.43], [13.62, 12.98, 2.97], [1.25, 7.99, 13.41], [9.55, 1.92, 3.83], [3.16, 8.55, 5.79]]}}, "density": {"method": "The volume that VASP's r²SCAN+rVV10 gave after the learned potential's quench.", "known_error": "It was about 4% under the measured density in 32 chalcogenide glasses and films.", "g_per_cm3": 5.38}, "thermal_conductivity": {"method": "Calculated by the harmonic theory of Allen and Feldman, in r²SCAN+rVV10 without spin, by our plane-wave PAW DFT code. That relaxed the cell's atoms again at its volume, to 0.003 eV/Å, and found its force constants by perturbation theory, at 300 eV and Γ. They were interpolated to 4×4×4 wavevectors. The long-ranged forces of the Born charges are left out in this cell, where the filled and empty levels at that k-point, which may be a defect's, lie within 0.5 eV, and the levels there are smeared by 0.05 eV. A mode's diffusivity sums its couplings to the others by the heat flux, and we gave that sum's delta function a Gaussian's standard deviation of 0.27 meV, which is four spacings of the lower half of the modes. The modes have Bose–Einstein statistics, and the structure is frozen at every temperature. Anharmonicity, the long free paths of sound waves, any electrons' heat and a film's interfaces are left out.", "known_error": "It usually reads low, and it failed its check on changes. For about 35 chalcogenide glasses and films at room temperature, it gave a median of about 0.75 of the measured value, and 0.6 to 1.15 for eight in ten. Most bulk selenides read about 0.7, as did Ge₂Sb₂Te₅, the best-measured film, while one laboratory's films and two Te-rich glasses mostly read high. It followed the changes among bulk Ge–Ga–Se glasses, but among like tellurides it did worse than assuming none. Other temperatures are unchecked, and many such glasses soften or crystallise below 600 K.", "at_300_k_w_per_m_k": 0.12, "along_x_y_and_z_at_300_k_w_per_m_k": [0.123, 0.119, 0.118], "by_temperature_w_per_m_k": {"100 K": 0.114, "150 K": 0.118, "200 K": 0.119, "250 K": 0.12, "300 K": 0.12, "400 K": 0.12, "500 K": 0.12, "600 K": 0.121}}, "run_times": ["r²SCAN+rVV10 relaxation, perturbation theory and Allen–Feldman sums in our DFT code (100 atoms): 3,232 s on 16 vCPUs (AMD EPYC)."]}